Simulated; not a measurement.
{"formula": "BiPS4", "space_group": "Ibca", "property": "an insulator's quasiparticle gap, with spin–orbit coupling", "method": {"name": "G₀W₀ with spin–orbit coupling, starting from the crystal as relaxed in r²SCAN+rVV10", "program": "dft", "run_in": "G₀W₀ with spin–orbit coupling", "as_run": ["G₀W₀ from r²SCAN, by the DFT code, on the structure that r²SCAN+rVV10 relaxed in the DFT code, with the screening's full dependence on frequency and without phonons. Each band edge is then moved as spin–orbit coupling moves it in r²SCAN."], "by_quantity": ["band gap, least direct gap: G₀W₀ from r²SCAN, plus r²SCAN's shift by spin–orbit coupling"], "in_general": "One step of many-body perturbation theory corrects the band edges, usually r²SCAN's. With elements beyond Ni, each then moves as spin–orbit coupling moves it in r²SCAN. Excitons and phonons are left out. On 23 heavy-atom crystals it missed measured gaps by 0.2 eV on average and 0.9 at worst, mostly too wide. Beyond those, CsF's was 0.8 too narrow. Copper's filled d levels make gaps about 1 eV too narrow, probably partly because our basis is incomplete. The DFT code calculates the quasiparticle levels, and r²SCAN's with and without the coupling. Our own scripts extrapolate the first in plane waves and k-points, interpolate them onto the crystal's denser bands, and add the coupling's effect.", "caveats": ["No parameter was fitted to measurement, but r²SCAN is G₀W₀'s usual start here because it came nearest to measured gaps in tests, which may have included this crystal."]}, "notes": ["G₀W₀ from r²SCAN, by the DFT code, on the structure that r²SCAN+rVV10 relaxed in the DFT code, with the screening's full dependence on frequency and without phonons. Each band edge is then moved as spin–orbit coupling moves it in r²SCAN."], "values": {"band_gap_by_G₀W₀_plus_r²SCAN's_shift_by_spin–orbit_coupling_in_eV": 2.11, "least_direct_gap_by_G₀W₀_plus_r²SCAN's_shift_by_spin–orbit_coupling_in_eV": 2.11, "excess_of_the_least_direct_gap_over_the_band_gap_by_G₀W₀_plus_r²SCAN's_shift_by_spin–orbit_coupling_in_eV": 0}, "structure": {"cell": {"a": 11.058, "b": 10.6, "c": 19.535}, "sites": [["Bi", "8e", 0, 0.25, 0.1059], ["Bi", "8e", 0, 0.25, 0.3624], ["P", "8c", 0.0366, 0, 0.25], ["P", "8d", 0.25, 0.2814, 0], ["S", "16f", 0.0707, 0.0046, 0.6646], ["S", "16f", 0.0958, 0.1108, 0.4964], ["S", "16f", 0.1409, 0.1584, 0.2578], ["S", "16f", 0.2404, 0.1738, 0.0864]], "relaxed_in": "r²SCAN+rVV10", "starting_structure": "a measured one from the Crystallography Open Database"}, "notes_on_the_results": {"notes": ["Band gap in G₀W₀, with spin–orbit coupling: 2.11 eV, direct, at the zone-boundary point k = (0, 0, 1). Here k is in the reciprocal axes of the conventional cell. Without the coupling the band gap is 2.50 eV. The steps and the error that follow are of that gap.", "In r²SCAN without rVV10, G₀W₀'s two edge states lie 1.81 eV apart. With bare exact exchange in place of r²SCAN's exchange and correlation they would lie 7.8 eV apart, so screening takes back 5.3 eV. The quasiparticles' weights Z are 0.75 at the top and 0.79 at the bottom.", "Convergence: 8 k-points, with the screening and the empty bands cut off at 100 eV, give an unconverged 2.38 eV. Extrapolating the mesh, from 4 and 8 points, changes that by 0.00 eV. Extrapolating the basis, by runs with harder PAW files and cutoffs of up to 260 eV on a coarser mesh, and by a remainder that is fitted to higher cutoffs in small cells, changes it by +0.11 eV. The numerical error is about ±0.06 eV, mostly from the basis."], "on_the_method": {"caveats": ["The numerical error is about ±0.06 eV, mostly from the basis."], "uncertainty_of_the_calculation": {"band gap": "0.06 eV"}}}, "run_times": {"this_calculation": ["G₀W₀@r²SCAN quasiparticle energies with their ground state, 4 runs (48 atoms): from 77 s (4 k-points, 2,776 bands, 100 eV screening cutoff) to 8.6 min (1 k-point, 11,107 bands, 260 eV screening cutoff) on 60 vCPUs (AMD EPYC), summing to 16 min.", "G₀W₀@r²SCAN quasiparticle energies with their ground state, 2 runs (48 atoms, 1 k-point): 27 s (2,776 bands, 100 eV screening cutoff) and 45 s (3,005 bands, 105 eV screening cutoff) on 16 vCPUs (AMD EPYC).", "r²SCAN single point (48 atoms, 12 k-points): 49 s on 4 vCPUs (AMD EPYC).", "r²SCAN single point (48 atoms, 32 k-points): 18 s on 16 vCPUs (AMD EPYC).", "r²SCAN single point with band energies, 4 runs (48 atoms, 12 k-points): from 8 s (bands at 2 k-points) to 41 s (bands at 37 k-points) on 16 vCPUs (AMD EPYC), summing to 81 s.", "r²SCAN+SOC single point with band energies (48 atoms, 12 k-points, with a search for the band edges over many further k-points): 1.9 min on 16 vCPUs (Intel Xeon).", "r²SCAN+rVV10 single point with band energies (48 atoms, 12 k-points, bands at 2 k-points): 10 s on 16 vCPUs (AMD EPYC).", "Together these used 17 vCPU-hours."]}}